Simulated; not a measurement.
{"formula": "P4ON6", "space_group": "Pnnm", "property": "point defect", "of": {"defect": "interstitial Cu"}, "method": {"name": "DD-RSH-CAM supercell at one k-point, with the atoms held where r²SCAN left them after a search in PBEsol, and corrected for its size", "program": "VASP 6.6.1, with our DFT code for the band gap and the permittivities, and pydefect 0.10.1 for the correction", "known_error": "This sort of defect wasn't checked systematically, but donors' levels deeper than 0.1 eV were 0.4 eV from measured ones on average, and anion vacancies' 0.2 eV."}, "notes": ["Charges from +3 to −3 were calculated, in a supercell of 88 atoms whose images lie 11.5 Å apart. There, at one mean-value k-point, away from Γ, VASP relaxed 18 defect structures with PBEsol, and then, with r²SCAN, the best at each charge that the defect held. A relaxation stops, often at its first step in the second functional, once it is predicted to gain under 4 meV more in the first or 8 meV in the second, and that gain is counted. One that runs out of steps may have up to 50 meV left. The size correction (after Kumagai and Oba) uses a static permittivity of 6.0 to 7.6 by axis.", "VASP then ran DD-RSH-CAM on six of the defect's structures and on the perfect cell, with the atoms held. Those are the states that were stable in r²SCAN or might become so, with any other spin that lay lowest in PBEsol but that neither of the two could hold, and the hybrid hasn't tested any other charge. The valence-band top is the perfect cell's highest level, moved by r²SCAN's step from its k-point to the true top, and the gap of 7.7 eV is DD-RSH-CAM's by our DFT code. DD-RSH-CAM's share of exact exchange falls from 100% at short range to 30% at long range, which is the inverse of the crystal's electronic permittivity, and is half way between at 0.4 Å.", "The study in r²SCAN has these doubts. A charge more negative than −1 would be unusual for this defect, and isn't counted. Its last electrons may be trapped on the host's atoms beside it. Whether a charge more negative than −1 is stable isn't known, since that turns on an energy that this method can't give. The hybrid ran only on its structures, so a level beside a charge of −3 isn't settled here either.", "Where Cu has a partly filled d or f shell, its levels are less sure, since its structures and spins come from semilocal functionals, and a hybrid too can misplace such a shell.", "Each charge's spin was chosen at a k-point that splits degenerate levels, and in PBEsol unless another came close there, so a higher one may be the true one. Only its likeliest places were calculated, so a lower one may have been missed. Only the nearest neighbours are listed, so longer bonds may be left out.", "The remaining notes are on the crystal's structure and ground state.", "The gap in r²SCAN is typically 20 to 30% too narrow, by our tests."], "caution": "Some of these results are doubtful; see the notes after them.", "structure": {"cell": {"a": 6.115, "b": 6.859, "c": 6.839}, "sites": [["P", "4e", 0, 0, 0.1859], ["P", "4g", 0.2057, 0.36, 0], ["O", "2c", 0, 0.5, 0], ["N", "4g", 0.1021, 0.137, 0], ["N", "8h", 0.1754, 0.8795, 0.2986]], "relaxed_in": "r²SCAN", "starting_structure": "a calculated one from the Materials Project"}, "values": {"host_band_gap_eV": 7.74, "stable_charges": [2, 1, -1], "further_charges_may_be_stable": true, "transition_levels": [{"charges": "+2/+1", "above_valence_band_eV": 2.13, "below_conduction_band_eV": 5.6}, {"charges": "+1/-1", "above_valence_band_eV": 4.82, "below_conduction_band_eV": 2.91}]}, "ground_state": {"method": "r²SCAN", "program": "our DFT code", "energy_above_hull_meV_per_atom": 0, "magnetic_order": "none"}, "notes_on_the_results": {"notes": ["As the Fermi level rises through the gap, the defect's charge seems to go from +2 to +1, then −1, then −3. (+2/+1) lies 2.13 eV above the valence-band top and 5.60 eV below the conduction-band bottom. (+1/−1) lies 4.82 eV above the valence-band top and 2.91 eV below the conduction-band bottom. It takes more than one electron at once (negative U), and there the charge 0 lies 1.15 eV higher. (−1/−3) isn't settled, and came out 5.93 eV above the valence-band top and 1.80 eV below the conduction-band bottom. It takes more than one electron at once (negative U), and there the charge −2 lies 0.52 eV higher.", "Counting from the valence-band top, the study from r²SCAN's energies, in HSE06's gap of 6.0 eV, has (+2/+1) at 0.59 eV; (+1/−1) at 3.51 eV; (−1/−3) at 4.53 eV. That puts (+2/+1) 5.43 eV, (+1/−1) 2.51 eV and (−1/−3) 1.49 eV below HSE06's conduction-band bottom. Not all of that study's levels are settled.", "At a charge of +1, it has 3 N at 2.00 to 2.14 Å. At a charge of +2, with one unpaired electron and 93% of the atoms' spin on one Cu, it has 3 N at 1.97 to 2.01 Å. At a charge of −1, it has 1 N at 1.95 Å and 1 P at 2.11 Å, and one P atom has moved 0.9 Å towards it. At a charge of −3, it has 2 P at 2.15 Å and 1 N at 2.18 Å, and 2 P atoms have moved 0.8 to 0.9 Å towards it.", "At a charge of −1, DD-RSH-CAM leaves a force of 1.6 eV/Å, net of any in the perfect cell, on an atom, so that state might gain up to some tenths of an eV by relaxing.", "In the study in r²SCAN, the last hole at a charge of +2 is bound hardly more deeply, if at all, than one that traps itself in the perfect crystal, which gains 0.50 eV with its self-interaction avoided. So it may belong or pass to the host, and that charge may not be stable. In our tests on nine oxides of Zn, Cd or main-group metals, DD-RSH-CAM's gap was always wider than the measured one, by 0.7 eV on average. So this gap may be too wide, and levels may lie nearer one edge or both than is given."]}, "run_times": {"this_property": ["Our DFT code, r²SCAN DFPT permittivity and Born charges with their ground state (22 atoms, 36 k-points, further k-points of its own for the field's response): 12 s on 16 vCPUs (AMD EPYC).", "Our DFT code, RPA@r²SCAN dielectric matrix at one q-point with its ground state (22 atoms, 2 k-points, 1,197 empty bands, 150 eV screening cutoff): 27 s on 16 vCPUs (AMD EPYC).", "Our DFT code, DD-RSH-CAM single point (22 atoms, 3×3×3 k-mesh): 41 s on 16 vCPUs (AMD EPYC).", "Our DFT code, DD-RSH-CAM's screened stand-in single point with band energies (22 atoms, 3×3×3 k-mesh, bands at 7 k-points): 1.7 min on 16 vCPUs (AMD EPYC).", "Our DFT code, r²SCAN single point (22 atoms, 36 k-points): 8 s on 4 vCPUs (AMD EPYC).", "Our DFT code, HSE06 single point with band energies (22 atoms, 3×3×3 k-mesh, bands at 7 k-points): 84 s on 16 vCPUs (AMD EPYC).", "Our DFT code, r²SCAN single point with band energies (22 atoms, 90 k-points, bands at 4 k-points): 13 s on 4 vCPUs (AMD EPYC).", "Our DFT code, r²SCAN DFPT Γ-point phonons, permittivity and Born charges with their ground state (22 atoms, 36 k-points, further k-points of its own for the field's response): 30 s on 16 vCPUs (AMD EPYC).", "pydefect, finite-size charge corrections, 28 runs: 2 to 3 s each on 4 vCPUs, summing to 59 s.", "Its runs, timed or not, include those on the perfect crystal, and the semilocal search for the defect's structures."]}}